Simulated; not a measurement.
{"formula": "Ti4Pd4Zn", "space_group": "I4/mmm", "property": "optical response and colour of a metal", "method": {"name": "r²SCAN", "program": "dft", "known_error": "In our tests on 21 metals, its reflectance near 633 nm missed the measured one by 4 percentage points in the median, but by 19 to 28 in copper, TiN and AuAl₂, and in an earlier test by 38 in VN."}, "notes": ["The spectrum is that of independent particles, without local fields or spin–orbit coupling. The free electrons' damping isn't calculated, but taken as 0.1 eV. The transitions between bands are smeared by 0.1 eV, and their lifetimes, which would smooth peaks and dips, are left out.", "A reflectance is a flat surface's at normal incidence, and the colour is that of its mirror reflection in daylight. They and ε are means over polarisations. The film is free-standing and has that mean ε, and the sunlight is AM1.5G. The sphere is far smaller than the wavelength, and a value for a range is a mean over photon energy. The dip is the lowest clear local minimum from 390 to 750 nm, and its place is only rough.", "The lowest plasmon is taken as the first energy at which ε₁ rises through zero with an ε₂ under 2, or under 5 if that zero is sharp. The strongest peak of energy loss can lie far higher. Over 8 eV ε₁ often grazes zero, so the plasmon can be many eV wide, and another zero could have counted. Its energy hasn't been tested against measurement."], "values": {"unscreened_plasma_energy_of_free_electrons_eV": 2.67, "least_unscreened_plasma_energy_over_polarisations_eV": 2.46, "polarisation_of_plasmon_and_onset": "across c", "lowest_plasmon_eV": 11.07, "interband_onset_eV": null, "reflectance_percent": {"450 nm": 53, "550 nm": 52, "633 nm": 52, "650 nm": 52}, "permittivity_at_633_nm": {"ε1": 7.3, "ε2": 22}, "dip_in_reflectance": {"wavelength_nm": 670, "reflectance_percent": 51}, "interband_ε2": {"0.5 eV": 65, "0.75 eV": 59, "1 eV": 47, "1.25 eV": 31, "1.5 eV": 24, "2 eV": 23, "3 eV": 19, "5 eV": 9.0}, "colour_CIELAB": {"L*": 77, "a*": 1, "b*": 0, "C*": 1}, "sunlight_absorbed_by_an_opaque_piece_percent": 42, "daylight_through_a_10_nm_film_percent": 20, "width_of_hyperbolic_range_eV": 0.0, "absorption_of_a_small_sphere_in_water_um2_per_um3": {"400 to 700 nm": 12, "700 to 1350 nm": 5.0}, "mean_interband_ε2_from_800_to_2500_nm": 44}, "structure": {"cell": {"a": 8.466, "c": 3.833}, "sites": [["Ti", "8i", 0.329, 0, 0], ["Pd", "8h", 0.3334, 0.3334, 0], ["Zn", "2a", 0, 0, 0]], "relaxed_in": "r²SCAN", "starting_structure": "a calculated one from the Alexandria database"}, "ground_state": {"method": "r²SCAN", "program": "dft", "energy_above_hull_meV_per_atom": 90, "magnetic_order": "none"}, "notes_on_the_results": {"notes": ["The free electrons' plasma energy is 2.67 eV (2.8 across c and 2.5 along c). The plasmon is given for light polarised across c, where the crystal conducts best. That polarisation's ε₁ first rises through zero at 0.44 eV, but with an ε₂ of 85 that is too damped to count as a plasmon. The lowest zero that is sharp, or has little loss, is the plasmon at 11.07 eV.", "For light polarised across c, the ε₂ of the transitions between bands is already over 1 at 0.3 eV, the lowest energy that is looked at, so no onset is given. A clear window, in which it stays under 1 just above the plasmon, is looked for only where the plasmon lies under 5 eV.", "At 633 nm, depending on the polarisation, it reflects 51% across c and 55% along c, a contrast of 4 points.", "The absorption of a small sphere of it in water has no strong, clear peak between 0.5 and 5 eV, but rises to 55 μm² per μm³ by 5 eV. The sphere's plasmon needs ε₁ near −3.5 and a small ε₂.", "From 0.88 eV to 1.72 eV, ε₁ is negative for one polarisation and positive for another, and that is the widest of several such stretches. But to count as hyperbolic it has to be larger in size than ε₂ in both, and no such range is 0.05 eV wide. Within that stretch it comes nearest at 1.30 eV, where ε is −10 + 30i across c and 10 + 28i along c."]}, "run_times": {"this_property": ["r²SCAN single point with independent-particle optics (9 atoms, 648 k-points, 150 bands, k·p interpolation between the k-points): 2.1 min on 4 vCPUs (Intel Xeon)."]}}